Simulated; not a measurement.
{"formula": "ZnS", "space_group": "P6_3mc", "property": "barrier to an ion's migration", "of": {"ion": "Zn", "charge": 2, "mechanism": "vacancy", "path": "the easiest that leads in all three directions"}, "method": {"name": "r²SCAN in a supercell, on paths from nudged elastic bands in the learned potential PET-MAD", "program": "The DFT code, with UPET 0.3.1 and ASE 3.30 for the paths", "known_error": "For doubly charged ions in crystals without moments we have compared only four barriers with measurements, which plain r²SCAN missed by 0.1 to 0.3 eV, three of them too low."}, "notes": ["The barrier is the least energy, above the lowest form of one isolated vacancy, at which the hops that were found join into one network in three directions. The energy to make the vacancy, its binding to other defects, and zero-point motion are left out.", "The supercell has 108 atoms and repeats every 11.4 Å, with the crystal's lattice held. The vacancy is made by removing Zn²⁺, against a uniform background charge, so no polaron goes with it.", "The potential's own figures, the neighbours at the saddle and the size corrections come from structures that the learned potential PET-MAD relaxed and DFT didn't. The potential was trained on r²SCAN, and has no notion of charge.", "Each energy has its own size correction, for the strain between the defect and its periodic copies, which the potential finds in a cell of 324 atoms.", "The limiting hop is that of DFT's path, and needn't be the one that sets the potential's own barrier.", "An element's sites are numbered in the order in which the structure lists them.", "The search follows a limited number of forms and hops, and can miss a lower path.", "Fixed settings of the search for hops, unless a run says otherwise: BFGS relaxes the defect's forms to 0.015 eV/Å or for 150 steps, whichever comes first. Each hop is first relaxed halfway along, in up to 5 of the roomiest ways past the atoms in between. Only hops that may bear on a barrier, and a few more, get a band, by one of those ways. Another way gets one only if its middle lies below that band's top, so a lower way can be missed. A band starts with 5 to 9 images between its ends, and has springs of 1 eV/Å² and the improved tangent. FIRE moves it to 0.3 eV/Å or for 25 steps, and then, with its top image climbing and looser limits for the others, to 0.04 eV/Å or for 80 steps. A band that passes a resting place is split there. A top image that hasn't settled is then moved on its own, by BFGS. A hop is given up if its ends relax to other places, if over 0.12 eV/Å is left on its top image, or if an atom jumps over 2.2 Å between images. In a larger cell BFGS relaxes each form and saddle to 0.01 eV/Å or for 110 steps, with a saddle kept from moving along its band. Any band still running 120 minutes into the search is stopped, and so is any relaxation at 180 minutes.", "Fixed settings of DFT's correction of a hop: it takes up to 10 quasi-Newton steps, which start from the potential's force constants and move no atom over 0.2 Å. They end once the next is predicted to change the energy by under 0.02 eV, or 0.06 after the last that is allowed, and that change is added. A saddle whose first forces reach 0.15 eV/Å (rms) is also tested by a step off it, if any step is left.", "The remaining notes are on the crystal's structure and ground state.", "The gap in r²SCAN is typically 20 to 30% too narrow, by our tests."], "structure": {"cell": {"a": 3.81, "c": 18.689}, "sites": [["Zn", "2a", 0, 0, 0], ["Zn", "2b", "1/3", "2/3", 0.1668], ["Zn", "2b", "1/3", "2/3", 0.8332], ["S", "2a", 0, 0, 0.1251], ["S", "2b", "1/3", "2/3", 0.2916], ["S", "2b", "1/3", "2/3", 0.9581]], "relaxed_in": "r²SCAN", "starting_structure": "a calculated one from the Materials Project"}, "values": {"barrier_in_all_three_directions_eV": 1.25, "hops_calculated_in_DFT": [{"between": "Zn3 and Zn2", "length_Å": 3.81, "direction": "along ⟨2 −2 1⟩", "saddle_above_the_lowest_form_eV": 1.21}, {"between": "Zn1 and Zn2", "length_Å": 3.81, "direction": "along ⟨2 −2 1⟩", "saddle_above_the_lowest_form_eV": 1.21}, {"between": "Zn3 and Zn1", "length_Å": 3.81, "direction": "along ⟨2 −2 1⟩", "saddle_above_the_lowest_form_eV": 1.25}], "energy_above_the_lowest_form_eV": {"Zn3": 0.0, "Zn1": 0.0, "Zn2": 0.02}, "neighbours_of_the_moving_ion": {"at_the_limiting_saddle": "1 S at 2.20 Å, 4 more S at 2.61 to 2.66 Å and 2 Zn at 3.03 Å", "nearest_other_atom_there": "S at 3.53 Å", "nearest_S_there_had_they_not_moved": "1.93 Å", "nearest_S_when_it_is_on_its_lattice_site": "4 at 2.34 Å"}, "size_correction_in_the_barrier_eV": 0.04, "by_the_learned_potential_alone": {"barrier_in_all_three_directions_eV": 1.27, "energies_along_the_limiting_hop_without_size_correction_eV": [0.0, 0.18, 0.55, 0.98, 1.21, 1.08, 0.66, 0.21, 0.01], "limiting_hop_bows_by_Å": 0.6}}, "ground_state": {"method": "r²SCAN", "program": "dft", "energy_above_hull_meV_per_atom": 0, "magnetic_order": "none"}, "notes_on_the_results": {"notes": ["As the potential relaxes it, without DFT, the vacancy is lowest at Zn3. It is as low at Zn1 and 0.03 eV higher at Zn2.", "For the lowest vacancy, the limiting saddle, the other forms and the other saddles, DFT's energy is that of a structure which the potential relaxed and DFT didn't, since DFT's forces on it were already small.", "On the potential's vacancy and saddle, r²SCAN found forces of 0.04 eV/Å (rms), for which the change from relaxing, under 0.02 eV, was only estimated.", "Of 9 candidate hops, the potential has a finished band for 6. With no correction for the cell's size, it has the limiting hop's top at 1.21 eV. The lowest hops that this calculation left to the potential are one from Zn3 to Zn3, of 3.81 Å along a, with its top at 1.30 eV; one from Zn2 to Zn2, of 3.81 Å along a, at 1.31 eV; one from Zn1 to Zn1, of 3.81 Å along a, at 1.32 eV. Those with no finished band include one from Zn3 to Zn1, of 5.39 Å, whose roughly relaxed middle lies at 2.01 eV.", "The easiest path, which crosses the crystal in the ab plane, takes 1.21 eV, by a calculation that rests partly on structures which only the potential relaxed.", "In the supercell the potential has 1.13 eV for the saddle that limits its own easiest path, and on the same structures, with no atom moved, a second potential, PET-OMat, has 1.11 eV."]}, "run_times": {"this_property": ["The learned potential PET-MAD, relaxations and nudged elastic bands for a vacancy's hops, then single points of the smaller cell in PET-OMat (107 atoms, at least 6 paths, minima and saddles relaxed again with 323 atoms): 4.8 min on 16 vCPUs (AMD EPYC).", "The learned potential PET-MAD, finite-difference Hessian to precondition DFT's steps, 6 runs (107 atoms): 90 to 98 s each on 4 vCPUs (Intel Xeon), summing to 9.5 min.", "r²SCAN single point, 6 runs (107 atoms, 1 k-point, charged cell): 13 to 21 s each on 16 vCPUs (AMD EPYC), summing to 1.7 min.", "Together these used 2.4 vCPU-hours."]}}